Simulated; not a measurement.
{"material": "amorphous SiO₂/largely crystalline HfO₂ with an oxide layer of 75% Gd and 25% Zr", "family": "dipole layers between amorphous silica and largely crystalline hafnia", "design": {"dopant": "Zr", "codopant": "Gd", "share": 75}, "added_cations_1e14_per_cm2": {"Gd": 5.44, "Zr": 1.81}, "method": "Learned potentials made this structure. NEP89 quenched the two films, and PET-MAD relaxed them, and then, with every mass set to 25 u, melted the middle of the stack at 5000 K, held it at 3200 K for 4.5 ps, cooled it to 1400 K in 9 ps and then to 100 K, and relaxed it. r²SCAN in VASP at 420 eV (PAW, Γ point, dipole correction) then relaxed it for up to 12 steps, towards 0.12 eV/Å. Atoms tagged 0 stayed where the potentials put them, and those tagged 2 moved as one body. A threshold shift is the vacuum step of a blank, which is the same stack with a layer of HfO₂, less this stack's. The learned potential is poor for open 4f shells, so it melted Y in place of Gd, and only the DFT relaxation tells the two apart. There Gd is trivalent, with its 4f electrons held in the core, so their levels are left out of the gap. Our DFT code has no PAW file of Eu, Gd or Yb with 4f in the core, so VASP calculated these cells. The undoped ones are our DFT code's.", "check_against_measurements": "This method missed its check: for six elements, differences between mean shifts were 0.32 V off, where 0.25 was allowed and predicting no change gives 0.44. That supports a large change's direction, and not its size. The other quantities are unchecked. Measured with Gd alone, in other stacks: about −0.35 V from a cap of unknown dose, though +0.11 V without the gate's silicon overlayer (Caraveo-Frescas et al., Applied Physics Letters, 2012). No measured shift was compared for Zr.", "limits": "There is no silicon channel, gate metal or fixed charge, and the layer was put at the interface by hand. The potentials have no explicit long-range electrostatics. PET-MAD's energies favour large dipoles more than r²SCAN's do, so it probably exaggerates differences between layers. The slab's free faces can set its gap. The melt's height is fixed by an assumed volume for each oxide, which the added thickness mostly repeats.", "note": "This is one small glass. Its step scatters from glass to glass by 0.6 to 1.2 V, depending on the layer, so only the mean of many is a prediction. A state's shares are of its weight inside VASP's PAW spheres, and another division would give other shares.", "zero_of_the_shifts": "The blank only adds HfO₂ to HfO₂, which should shift nothing, yet its vacuum step lies 0.26 ± 0.05 V from that of the stack with no layer, for an unknown cause. So the zero of these shifts is unsure by about that much, and those from the blank were mostly more negative than the measured ones. This layer's mean shift is negative from the blank and positive from the stack with no layer, so the calculation doesn't show which way it moves a threshold.", "threshold_shift_of_all_cells_V": {"mean": -0.244, "standard_error": 0.07, "cells": 128, "mean_from_the_stack_with_no_layer": 0.021}, "r2SCAN": {"vacuum_step_hafnia_less_silica_eV": -0.925, "slab_gap_eV": 4.356, "highest_filled_state_shares": {"Si": 0.0, "O": 0.89, "Hf": 0.02, "Gd": 0.09, "Zr": 0.0}, "lowest_empty_state_shares": {"Si": 0.0, "O": 0.14, "Hf": 0.63, "Gd": 0.02, "Zr": 0.2}, "threshold_shift_V": -0.322, "largest_force_left_eV_per_angstrom": 0.312, "dopants": {"Gd": {"effective_coordination_number": 5.18, "oxygen_bond_angstrom": 2.273, "share_of_its_oxygens_on_Si": 0.33, "share_of_its_oxygens_on_Hf": 0.62}, "Zr": {"effective_coordination_number": 4.94, "oxygen_bond_angstrom": 2.066, "share_of_its_oxygens_on_Si": 0.18, "share_of_its_oxygens_on_Hf": 0.73}}, "Si_O_Si_bridges": 43, "oxygens_on_one_Si": 10, "O_O_bonds": 0}, "structure_from_the_learned_potentials": {"cell_angstrom": [10.5, 10.5, 29.0], "elements": "Si O O O O O O Si O Si O O Si O Si Si O O O O O O O Si O Si Si Si O Si O O Si O Si O O O Si Si O O O O O O Si Si O O O O O O Si Si O O O O O Si Si O O O O Si O Si O Si Hf O O Hf O O Hf Hf Hf O O Hf O O Hf O O O O O O Hf Hf O O Hf O O O O O O O O Hf O O Hf O O Hf Hf O O Hf O O O O O O Hf O Hf O O O Hf O O O Hf Hf Hf Hf O O O O O Hf Hf Gd Gd O O O O O Gd Zr O Gd Zr O O O O O O Gd O Gd", "tags": "111010101010111010011001010101100011111010010110000111001101001101000001211112221112221121212212111211121112221221221211222121111212212121212222111111111111111111111", "positions_angstrom": [[6.97, 3.544, 13.435], [1.784, 0.047, 11.347], [9.13, 5.622, 18.396], [4.388, 4.452, 6.041], [2.453, 7.765, 11.576], [7.135, 4.186, 5.974], [1.972, 2.756, 11.624], [8.097, 5.47, 6.349], [8.664, 1.341, 11.699], [2.338, 1.19, 5.785], [6.572, 1.48, 9.761], [5.652, 2.505, 7.418], [5.469, 7.344, 9.62], [6.928, 6.63, 9.807], [8.91, 4.84, 11.547], [0.326, 8.301, 8.41], [7.986, 8.733, 11.561], [5.387, 7.601, 8.018], [7.51, 8.94, 6.952], [6.34, 0.204, 11.995], [0.888, 6.589, 15.755], [2.685, 3.723, 7.753], [7.8, 0.941, 7.542], [1.185, 3.813, 10.684], [9.202, 10.196, 5.396], [7.089, 1.49, 11.346], [0.176, 9.542, 5.728], [0.99, 5.204, 16.547], [9.549, 5.746, 5.648], [2.812, 1.415, 11.249], [9.268, 6.429, 11.477], [5.148, 8.707, 5.756], [6.307, 1.23, 8.19], [0.181, 9.492, 7.342], [1.547, 8.95, 11.001], [3.428, 5.617, 12.666], [9.529, 8.113, 9.397], [4.235, 6.449, 10.16], [7.34, 5.241, 9.076], [5.132, 10.328, 6.013], [10.283, 4.098, 16.521], [1.743, 5.409, 5.813], [5.978, 4.854, 8.255], [1.949, 5.243, 10.525], [0.517, 6.892, 7.62], [3.215, 1.637, 9.658], [3.04, 6.241, 11.261], [0.481, 6.482, 6.046], [0.49, 7.967, 5.26], [2.345, 2.781, 5.328], [3.814, 0.568, 5.468], [5.541, 8.655, 10.573], [1.532, 8.729, 9.399], [10.288, 4.046, 11.413], [2.765, 4.144, 6.183], [6.256, 7.944, 6.688], [7.955, 4.386, 10.301], [5.991, 8.495, 13.282], [8.501, 5.274, 7.924], [4.304, 2.764, 15.015], [6.557, 0.323, 5.35], [7.849, 10.387, 6.281], [6.43, 9.122, 11.861], [0.03, 8.821, 11.688], [1.267, 0.123, 5.156], [0.978, 2.943, 9.315], [5.297, 0.058, 7.638], [2.272, 2.344, 8.498], [1.971, 1.234, 7.369], [5.749, 4.013, 6.864], [7.004, 6.656, 6.069], [9.256, 7.963, 10.992], [9.961, 2.166, 23.409], [4.642, 0.446, 19.778], [7.097, 3.903, 19.827], [0.195, 5.598, 19.8], [9.542, 1.897, 17.958], [3.563, 3.915, 23.836], [2.12, 7.414, 22.314], [4.711, 5.663, 23.402], [3.058, 3.884, 18.451], [3.275, 9.488, 14.25], [7.058, 7.412, 20.205], [9.959, 5.666, 23.418], [5.961, 5.664, 21.817], [6.003, 0.413, 23.783], [0.461, 2.082, 19.74], [1.848, 3.947, 20.154], [8.811, 7.417, 23.844], [10.063, 10.417, 14.999], [8.814, 0.422, 23.844], [1.822, 0.34, 20.089], [8.812, 3.914, 23.839], [4.71, 9.161, 23.408], [0.466, 9.143, 19.709], [0.71, 9.159, 21.832], [1.407, 5.65, 18.147], [5.922, 2.208, 16.086], [1.593, 8.858, 17.987], [0.754, 3.917, 23.782], [9.797, 0.376, 20.029], [4.496, 7.396, 20.033], [9.787, 7.467, 19.905], [3.238, 9.162, 22.02], [6.45, 2.818, 12.073], [7.235, 2.399, 14.561], [3.05, 7.399, 18.57], [8.49, 2.167, 22.02], [0.754, 0.416, 23.782], [7.376, 7.416, 22.311], [9.557, 9.256, 18.072], [3.562, 7.414, 23.835], [9.961, 9.165, 23.42], [5.641, 5.698, 19.649], [8.489, 9.168, 22.033], [3.235, 5.664, 22.019], [8.305, 0.323, 18.638], [0.717, 2.165, 21.827], [6.944, 1.751, 17.97], [6.048, 4.704, 14.124], [0.709, 5.669, 21.831], [3.241, 2.163, 22.026], [6.004, 3.921, 23.783], [5.688, 2.179, 19.635], [3.563, 0.412, 23.839], [5.604, 9.14, 19.706], [9.812, 3.744, 19.87], [6.594, 6.323, 17.986], [4.036, 5.664, 18.195], [7.377, 0.417, 22.316], [1.821, 7.409, 20.178], [8.488, 5.667, 22.03], [6.002, 7.41, 23.778], [8.234, 7.502, 18.439], [7.374, 3.917, 22.311], [3.254, 1.067, 14.415], [4.709, 2.164, 23.415], [4.901, 6.902, 15.485], [5.963, 2.17, 21.832], [4.546, 3.882, 19.913], [0.753, 7.416, 23.792], [5.964, 9.16, 21.826], [2.125, 3.914, 22.31], [2.126, 0.413, 22.312], [3.901, 5.0, 14.599], [0.555, 1.906, 16.088], [7.023, 3.987, 16.724], [1.354, 1.721, 14.0], [7.011, 9.248, 18.269], [2.381, 4.358, 16.246], [4.246, 8.938, 18.053], [3.086, 0.366, 18.163], [8.448, 3.735, 18.147], [4.422, 2.393, 17.863], [10.463, 8.572, 16.138], [4.921, 8.867, 14.919], [5.262, 0.308, 15.606], [1.684, 2.292, 18.161], [8.503, 7.478, 16.347], [2.329, 0.703, 16.186], [3.826, 1.185, 12.431], [7.118, 0.488, 20.236], [10.288, 0.57, 12.922], [8.292, 4.435, 12.982], [6.929, 6.008, 15.831]]}, "structure_after_r2SCAN": {"cell_angstrom": [10.5, 10.5, 29.0], "elements": "Si O O O O O O Si O Si O O Si O Si Si O O O O O O O Si O Si Si Si O Si O O Si O Si O O O Si Si O O O O O O Si Si O O O O O O Si Si O O O O O Si Si O O O O Si O Si O Si Hf O O Hf O O Hf Hf Hf O O Hf O O Hf O O O O O O Hf Hf O O Hf O O O O O O O O Hf O O Hf O O Hf Hf O O Hf O O O O O O Hf O Hf O O O Hf O O O Hf Hf Hf Hf O O O O O Hf Hf Gd Gd O O O O O Gd Zr O Gd Zr O O O O O O Gd O Gd", "tags": "111010101010111010011001010101100011111010010110000111001101001101000001211112221112221121212212111211121112221221221211222121111212212121212222111111111111111111111", "positions_angstrom": [[6.86, 3.466, 13.284], [1.759, 0.072, 11.223], [8.902, 5.474, 18.141], [4.388, 4.452, 6.041], [2.509, 7.782, 11.512], [7.135, 4.186, 5.974], [2.157, 2.855, 11.536], [8.097, 5.47, 6.349], [8.624, 1.384, 11.534], [2.338, 1.19, 5.785], [6.491, 1.374, 9.755], [5.652, 2.505, 7.418], [5.477, 7.326, 9.618], [6.929, 6.594, 9.822], [8.933, 4.766, 11.532], [0.326, 8.301, 8.41], [8.035, 8.664, 11.628], [5.387, 7.601, 8.018], [7.51, 8.94, 6.952], [6.407, 0.13, 12.048], [0.817, 6.406, 15.38], [2.685, 3.723, 7.753], [7.8, 0.941, 7.542], [1.209, 3.834, 10.657], [9.202, 10.196, 5.396], [7.037, 1.422, 11.296], [0.176, 9.542, 5.728], [0.761, 5.05, 16.235], [9.549, 5.746, 5.648], [2.843, 1.42, 11.167], [9.305, 6.361, 11.468], [5.148, 8.707, 5.756], [6.307, 1.23, 8.19], [0.181, 9.492, 7.342], [1.594, 8.955, 10.947], [3.353, 5.536, 12.498], [9.53, 8.098, 9.396], [4.21, 6.432, 10.062], [7.349, 5.216, 9.077], [5.132, 10.328, 6.013], [9.981, 4.026, 16.247], [1.743, 5.409, 5.813], [5.978, 4.854, 8.255], [1.846, 5.314, 10.398], [0.517, 6.892, 7.62], [3.257, 1.624, 9.589], [3.001, 6.242, 11.135], [0.481, 6.482, 6.046], [0.49, 7.967, 5.26], [2.345, 2.781, 5.328], [3.814, 0.568, 5.468], [5.577, 8.591, 10.633], [1.557, 8.713, 9.355], [10.325, 3.977, 11.452], [2.765, 4.144, 6.183], [6.256, 7.944, 6.688], [7.995, 4.339, 10.268], [6.02, 8.402, 13.352], [8.501, 5.274, 7.924], [4.135, 2.652, 14.793], [6.557, 0.323, 5.35], [7.849, 10.387, 6.281], [6.461, 9.042, 11.935], [0.078, 8.761, 11.639], [1.267, 0.123, 5.156], [0.97, 2.911, 9.321], [5.297, 0.058, 7.638], [2.272, 2.344, 8.498], [1.971, 1.234, 7.369], [5.749, 4.013, 6.864], [7.004, 6.656, 6.069], [9.279, 7.897, 10.988], [9.758, 1.993, 23.028], [4.521, 0.241, 19.405], [6.906, 3.744, 19.516], [-0.004, 5.442, 19.458], [9.383, 1.731, 17.633], [3.36, 3.742, 23.454], [1.917, 7.241, 21.933], [4.508, 5.49, 23.021], [2.868, 3.69, 18.144], [3.191, 9.33, 14.063], [6.874, 7.27, 19.851], [9.756, 5.492, 23.036], [5.758, 5.491, 21.436], [5.8, 0.24, 23.402], [0.264, 1.899, 19.389], [1.656, 3.799, 19.8], [8.608, 7.244, 23.463], [9.914, 10.374, 14.772], [8.611, 0.249, 23.462], [1.641, 0.162, 19.736], [8.609, 3.741, 23.458], [4.506, 8.988, 23.026], [0.31, 8.975, 19.355], [0.507, 8.986, 21.451], [1.192, 5.525, 17.807], [5.742, 2.122, 15.867], [1.454, 8.664, 17.637], [0.551, 3.744, 23.401], [9.624, 0.204, 19.69], [4.316, 7.224, 19.628], [9.623, 7.323, 19.567], [3.035, 8.989, 21.639], [6.361, 2.77, 11.915], [7.114, 2.296, 14.384], [2.887, 7.203, 18.191], [8.287, 1.994, 21.639], [0.551, 0.242, 23.401], [7.173, 7.243, 21.929], [9.415, 9.112, 17.751], [3.359, 7.24, 23.453], [9.758, 8.992, 23.038], [5.462, 5.518, 19.28], [8.286, 8.995, 21.652], [3.032, 5.491, 21.637], [8.153, 0.166, 18.298], [0.514, 1.992, 21.445], [6.804, 1.628, 17.666], [5.866, 4.584, 13.898], [0.505, 5.495, 21.449], [3.038, 1.99, 21.644], [5.8, 3.747, 23.401], [5.522, 2.011, 19.309], [3.36, 0.239, 23.457], [5.454, 8.938, 19.322], [9.64, 3.568, 19.506], [6.412, 6.234, 17.664], [3.839, 5.456, 17.819], [7.174, 0.244, 21.934], [1.656, 7.241, 19.808], [8.285, 5.494, 21.648], [5.799, 7.237, 23.397], [8.095, 7.363, 18.12], [7.171, 3.744, 21.929], [3.172, 0.917, 14.224], [4.506, 1.991, 23.033], [4.698, 6.748, 15.298], [5.76, 1.997, 21.451], [4.363, 3.713, 19.578], [0.55, 7.243, 23.411], [5.76, 8.987, 21.444], [1.922, 3.74, 21.928], [1.923, 0.24, 21.93], [3.687, 4.9, 14.45], [0.407, 1.844, 15.766], [6.769, 3.898, 16.487], [1.303, 1.604, 13.693], [6.868, 9.099, 17.905], [2.067, 4.06, 15.972], [4.131, 8.706, 17.579], [2.939, 0.17, 17.821], [8.285, 3.57, 17.811], [4.261, 2.236, 17.565], [10.371, 8.448, 15.808], [4.763, 8.742, 14.916], [5.048, 0.241, 15.455], [1.52, 2.115, 17.85], [8.437, 7.33, 16.066], [2.129, 0.529, 15.873], [3.866, 1.048, 12.297], [6.96, 0.322, 19.874], [10.196, 0.457, 12.697], [8.216, 4.368, 12.928], [6.796, 5.926, 15.505]]}, "run_times": ["melt and quench of 2 cells with the learned potential PET-MAD, 64 runs (165 atoms): 2,067 to 12,737 s each on 4 vCPUs (AMD EPYC, Intel Xeon).", "r²SCAN relaxation in VASP, 128 runs (165 atoms): 1,001 to 4,158 s each on 16 vCPUs (AMD EPYC, Intel Xeon).", "HSE06 single point in VASP, 4 runs (165 atoms): 1,374 to 1,859 s each on 16 vCPUs (AMD EPYC, Intel Xeon)."]}